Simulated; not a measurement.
{"formula": "LaNiSiH", "space_group": "P4/nmm", "property": "band gap", "method": {"name": "HSE06, without phonons or spin–orbit coupling", "program": "dft", "known_error": "In our tests HSE06 closed several narrow gaps, of up to 0.3 eV, and an optical one of 0.75 eV. A zero can also be false where the real crystal has a lower symmetry."}, "values": {"band_gap_eV": 0.0}, "structure": {"origin_choice": 2, "cell": {"a": 4.021, "c": 7.969}, "sites": [["La", "2c", 0.25, 0.25, 0.3224], ["Ni", "2a", 0.75, 0.25, 0], ["Si", "2c", 0.25, 0.25, 0.8624], ["H", "2b", 0.75, 0.25, 0.5]], "relaxed_in": "r²SCAN", "starting_structure": "a calculated one, made by putting other elements into a structure from the Materials Project or the Crystallography Open Database and relaxing it with the learned potential PET-OMat"}, "ground_state": {"method": "r²SCAN", "program": "dft", "energy_above_hull_meV_per_atom": 0, "band_gap_eV": 0.0, "magnetic_order": "none"}, "run_times": {"this_property": ["HSE06 single point with band energies (8 atoms, 128 k-points, bands at 5 k-points): 15 s on 16 vCPUs (Intel Xeon).", "HSE06 single point (8 atoms, 128 k-points): 12 s on 16 vCPUs (Intel Xeon).", "Together these used 7.2 vCPU-minutes."]}}